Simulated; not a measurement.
{"formula": "Ag3CuF8", "space_group": "C222", "property": "band gap", "method": {"name": "HSE06, without phonons or spin–orbit coupling", "program": "dft", "known_error": "In our tests on 44 magnetic insulators of 3d metals, HSE06 missed the measured gap, mostly an edge of absorption, by 0.7 eV on average, and was usually too wide."}, "notes": ["Whether the gap is direct is judged in the zone of the magnetic cell, which is twice as large as the crystal's primitive cell and folds its bands.", "HSE06 can hold up moments and open a false gap in a compound of more than divalent copper that is really a metal.", "The remaining notes are on the crystal's structure and ground state.", "Without a U, r²SCAN can turn an insulating oxide or halide with moments into a metal.", "r²SCAN can give a metal moments that are too large, or that the real one lacks, and can choose the wrong order."], "caution": "The crystal's structure or ground state is in some doubt; see the notes after the results.", "structure": {"cell": {"a": 5.535, "b": 11.274, "c": 6.088}, "sites": [["Ag", "2a", 0, 0, 0], ["Ag", "4k", 0.25, 0.25, 0.7459], ["Cu", "2d", 0, 0, 0.5], ["F", "4g", 0, 0.2208, 0], ["F", "4h", 0, 0.1889, 0.5], ["F", "8l", 0.235, 0.0093, 0.7276]], "relaxed_in": "r²SCAN", "starting_structure": "a calculated one from the Alexandria database"}, "values": {"band_gap_eV": 1.17, "gap_type": "direct", "least_direct_gap_eV": 1.17}, "ground_state": {"method": "r²SCAN", "program": "dft", "energy_above_hull_meV_per_atom": 90, "band_gap_eV": 0.0, "magnetic_order": "antiferromagnetic"}, "notes_on_the_results": {"notes": ["The structure was relaxed as a metal's, since r²SCAN leaves it no gap.", "The remaining notes are on the crystal's structure and ground state.", "The crystal lies 90 meV per atom above another structure of this formula, one built by analogy with a form of CeAg₃F₈, in space group R-3m.", "In its magnetic order, a distortion strains the crystal by up to 0.8% and shifts atoms by up to 0.03 Å, which is averaged out in the structure that is given."]}, "run_times": {"this_property": ["HSE06 single point with band energies (24 atoms, 48 k-points, bands at 7 k-points, spin-polarised): 84 s on 32 vCPUs (AMD EPYC)."]}}